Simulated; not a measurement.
{"material": "amorphous Ge₃₅Se₆₅", "family": "infrared chalcogenide glasses", "design": {"base": "Se", "second": "Ge", "second_percent": 35, "third": null, "third_percent": 0, "fourth": null, "fourth_percent": 0}, "nominal_atomic_percent": {"Ge": 35.0, "Se": 65.0}, "method": "A learned potential (a NEP) cooled 6 melts of about 100 atoms (starting temperature 1200 K) at 0.7 K/ps, under 0.3 GPa, and another, PET-MAD, annealed them. r²SCAN+rVV10 then relaxed each glass's atoms and volume at 0 K. The melts were cooled under a load, which was chosen to bring six trial glasses near their measured densities. So fast a quench leaves more disorder than a real glass has, and the composition may really crystallise or unmix. VASP then calculated the cells in r²SCAN+rVV10 at one k-point, without spin. A cell counts as relaxed if no force is over 0.15 eV/Å. A learned potential proposes how the ions follow a strain or a field, and directions in which it slides are pinned. That can leave one cell's modulus a fifth too high. The moduli are Voigt's averages, an upper bound. Neighbours are counted within 0.4 Å of the sum of their covalent radii but not across four-membered rings, and their means are over the atoms. The mean bond length averages each kind of bond's median. The formation energy is from the elements' crystals and molecules, whose runs had their own cutoff and k-meshes, with no correction. The electrons' responses are plain r²SCAN's. The spectrum is of independent electrons on a finer mesh, with the empty bands raised by HSE06's shift. Tauc's line is fitted where α is 100,000 to 400,000 per cm. The index is at 1550 nm, from that spectrum alone. The index leaves out the defects' absorption, below the Tauc gap or under 0.25 eV in r²SCAN. A nearly gapless cell's index can be a fifth from the others'.", "check_against_measurements": {"summary": "Against measurements on chalcogenide films and glasses, this method's mean error, and its root-mean-square error in a change, were: density 3% low and 4% (32 cases, and 1 with no value); Young's modulus 14% low and 20% (32 cases); index 7% high and 11% (18 cases); dielectric constant κ 4% high and 24% (8 cases, and 2 with no value); Tauc gap 22% low and 29% (27 cases). Over amorphous materials of all sorts, they were 1% high and 2% for 50 bond lengths, and 1% high and 13% for 53 coordination numbers. Between like materials the Tauc gap did no better than predicting no change. There were too few cases to judge dielectric constant κ. No formation energy or thermal conductivity was compared.", "properties": {"density": {"bar": "met", "least_change_taken_as_resolved": "10%"}, "Young's modulus": {"bar": "missed, with an error in a change of 20%, against a bar of 13% and 44% for predicting no change", "least_change_taken_as_resolved": "22%"}, "refractive index": {"bar": "missed, with an error in a change of 11%, against a bar of 3.5% and 22% for predicting no change", "least_change_taken_as_resolved": "13%"}, "mean bond length": {"bar": "missed, with an error in a change of 2.7% among films, against a bar of 2% and 22% for predicting no change", "least_change_taken_as_resolved": "4%"}, "mean coordination number": {"bar": "missed, with an error in a change of 13% (15% among films), against a bar of 10% and 69% for predicting no change", "least_change_taken_as_resolved": "17%"}}, "failed": {"Tauc gap, between like materials": "an error in a change of 29%, against a bar of 9% and 24% for predicting no change"}}, "remarks": ["Tauc's line is fitted to the cells' mean r²SCAN spectrum of independent electrons, raised by that much, where α is 100,000 to 400,000 cm⁻¹."], "density_g_per_cm3": {"mean": 4.23, "standard_error": 0.032, "cells": 6}, "youngs_modulus_gpa": {"mean": 16.107, "standard_error": 1.178, "cells": 6}, "refractive_index": {"mean": 2.54, "standard_error": 0.018, "cells": 4}, "static_dielectric_constant": {"mean": 8.97, "standard_error": 0.255, "cells": 4}, "tauc_gap_ev": {"mean": 1.35, "standard_error": 0.067, "cells": 4}, "mean_coordination": {"mean": 2.69, "standard_error": 0.004, "cells": 6}, "mean_bond_length_angstrom": {"mean": 2.385, "standard_error": 0.001, "cells": 6}, "formation_energy_ev_per_atom": {"mean": -0.199, "standard_error": 0.002, "cells": 6}, "reuss_lower_bound_on_youngs_modulus_gpa": 13.608, "neighbours": {"Ge": {"Ge": {"number": 0.105, "median_distance_angstrom": 2.539}, "Se": {"number": 3.752, "median_distance_angstrom": 2.383}}, "Se": {"Ge": {"number": 2.021, "median_distance_angstrom": 2.383}, "Se": {"number": 0.041, "median_distance_angstrom": 2.36}}}, "spectrum": {"note": "Near and below the gap it includes the defect states that so fast a quench leaves.", "photon_energy_ev": [0.3, 0.8, 1.3, 1.8, 2.3, 2.8, 3.3, 3.8, 4.3], "epsilon_2": [0.0, 0.0, 0.031, 0.521, 1.768, 3.678, 4.896, 5.074, 5.593]}, "notes_on_the_results": {"remarks": ["HSE06's highest filled and lowest empty levels at Γ, which may be a defect's, lie 1.52, 1.87, 1.29, 1.31 eV apart in the cells. It puts the six levels on each side of the gap 0.54 eV further apart, on average, than r²SCAN does.", "The cells' own indices are 2.493, 2.561, 2.530, 2.577, and those cells' mean density is 4.244 g/cm³."]}, "run_times": ["melt and quench on a learned NEP in LAMMPS, and an anneal on PET-MAD-S 1.6, 6 runs (100 atoms): 713 to 1,383 s each on 4 vCPUs (AMD EPYC, Intel Xeon).", "r²SCAN+rVV10 relaxation in VASP, 6 runs (100 atoms): 389 to 2,825 s each on 16 vCPUs (AMD EPYC, Intel Xeon).", "r²SCAN response to a field in VASP, 4 runs (100 atoms): 1,396 to 2,297 s each on 16 vCPUs (AMD EPYC).", "r²SCAN+rVV10 force constants in VASP, 4 runs (100 atoms): 418 to 488 s each on 16 vCPUs (AMD EPYC, Intel Xeon).", "r²SCAN+rVV10 elastic constants in VASP, 6 runs (100 atoms): 781 to 1,011 s each on 16 vCPUs (AMD EPYC, Intel Xeon).", "HSE06 levels in VASP, 4 runs (100 atoms): 139 to 210 s each on 16 vCPUs (AMD EPYC, Intel Xeon).", "r²SCAN optical spectrum in VASP, 4 runs (100 atoms): 366 to 671 s each on 16 vCPUs (AMD EPYC, Intel Xeon)."]}